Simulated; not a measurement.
{"formula": "Ni3SnSb5", "space_group": "P2/m", "property": "plasma frequency and Fermi velocity", "method": {"name": "r²SCAN", "program": "The DFT code and BoltzTraP2 26.3.1", "known_error": "In our tests on 28 metals, its plasma frequencies missed the measured ones by 13% in the median and were mostly too high, most of all in the magnets Fe and FeSn, at 1.7 and 2.6 times the measured."}, "notes": ["BoltzTraP2 interpolated the bands from 1092 irreducible k-points. The sums over the Fermi surface are at 300 K, without spin–orbit coupling. The plasma frequency is Drude's, unscreened. All electrons are taken to have one mean free path λ, which isn't calculated. Correlations that make electrons heavier are left out.", "The remaining notes are on the crystal's structure and ground state.", "r²SCAN puts grey tin, the reference for Sn, about 0.1 eV per atom too far below white tin, the metal (against the real difference in Mehl et al., arXiv:2010.07168). So a metal's formation energy can be about 0.1 eV too high for each Sn atom, as our fit to measured intermetallics also finds, with a wide scatter. That changes its energy above the hull only where elemental Sn is a competing phase."], "values": {"plasma_frequency_eV": 4.17, "rms_fermi_velocity_1e5_m_per_s": 6.41, "resistivity_times_mean_free_path_1e-16_ohm_m2": 19.6, "lowest_plasma_frequency_eV": 3.32, "highest_plasma_frequency_eV": 5.42, "resistivity_times_mean_free_path_along_best_axis_1e-16_ohm_m2": 12.6, "resistivity_times_mean_free_path_along_worst_axis_1e-16_ohm_m2": 29.1}, "structure": {"cell": {"a": 6.36, "b": 3.83, "c": 15.54, "beta": 90.45}, "sites": [["Ni", "1a", 0, 0, 0], ["Ni", "1h", 0.5, 0.5, 0.5], ["Ni", "2m", 0.0056, 0, 0.6644], ["Ni", "2n", 0.4965, 0.5, 0.8362], ["Sn", "2m", 0.353, 0, 0.2603], ["Sb", "2m", 0.3574, 0, 0.928], ["Sb", "2m", 0.3615, 0, 0.5931], ["Sb", "2n", 0.14, 0.5, 0.0963], ["Sb", "2n", 0.1404, 0.5, 0.4267], ["Sb", "2n", 0.1441, 0.5, 0.7587]], "relaxed_in": "r²SCAN", "starting_structure": "a calculated one from the Alexandria database"}, "ground_state": {"method": "r²SCAN", "program": "dft", "energy_above_hull_meV_per_atom": 5, "magnetic_order": "none"}, "notes_on_the_results": {"notes": ["The plasma frequency is 5.42 eV along b, 3.43 at 20° from [101] and 3.32 at 26° from [10−1], with a root mean square of 4.17. On their own k-mesh, these sums have 0.34 states per eV and atom at the Fermi level.", "The resistivity times λ is 12.6 × 10⁻¹⁶ Ω m² along b, 25.6 at 15° from the normal to the bc plane and 29.1 at 15° from c, with a harmonic mean of 19.6."]}, "run_times": {"this_property": ["r²SCAN single point with band energies, 8 runs (18 atoms, 120 k-points): from 43 s (bands at 59 k-points) to 2.4 min (bands at 546 k-points) on 16 vCPUs, summing to 14 min.", "BoltzTraP2, band interpolation and Boltzmann transport, 4 runs (18 atoms, 12 bands): from 3 s (59 irreducible k-points) to 8 s (1,092 irreducible k-points) on 4 vCPUs (AMD EPYC), summing to 20 s.", "Together these used 3.7 vCPU-hours."]}}